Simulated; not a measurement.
{"fragment": "tailed-C7", "formula": "C7", "abbreviations": {"tailed-C7": "a ring of six bare carbon atoms with a seventh on it, C7"}, "face": "Rh(111)", "about": "Part of a survey of atoms and small clusters of C, B, Si and P, some with N or O, which a precursor or co-reactant might leave in the thermal atomic layer deposition of Rh on itself. The slab was cut from the crystal at rev-vdW-DF2's lattice (a = 3.811 Å), and is 6.6 Å thick, with its lowest 50% of atoms held. In rev-vdW-DF2's tests of this slab with Cl, CO and an adatom, a finer k-mesh than the energies' moved an energy of adsorption by up to 0.01 eV (0.6%), a wider cell (where the site was the same) by 0.04 eV (2.1%), and more held layers by 0.06 eV (3.0%), where the percentages are of those energies' mean size. The clean slab has no moment in rev-vdW-DF2, but r²SCAN+rVV10 has a magnetic state that is 3 meV an atom lower, which isn't used.", "method": "Plane-wave PAW DFT. rev-vdW-DF2 made the structures and vibrations, from starts that learned potentials proposed, and r²SCAN+rVV10, optB88-vdW and RPBE are single points on those structures. optB88-vdW is close kin to rev-vdW-DF2, so their agreement shows little, and RPBE has no dispersion, so it binds large fragments too weakly. A star marks what is adsorbed. Each fragment is alone in its cell on a clean face, where a film that grows is crowded and rough. Energies are electronic, with no zero-point energy unless they say so. The slab is Rh64, with its lowest 32 atoms held, in a cell of 1.01 nm² by 22.5 Å, with a dipole correction. Its k-mesh is 2×2 shifted for structures and 3×3 shifted for energies, which are extrapolated from a Gaussian smearing of 0.2 eV. Each energy had a search for lower electronic states. rev-vdW-DF2's also tested for a magnet, and the other methods have spin only where it found one. Free molecules and solids were relaxed in rev-vdW-DF2 too, in cells and meshes of their own, and each method has one cutoff for them and the slab. Atoms count as bonded within 1.22 times the sum of their covalent radii plus 0.1 Å, and hollows of different stacking aren't told apart. Wavenumbers are with the slab held still, so by the reduced mass the stretch of a bond to one of its atoms is too low, by up to about half where that atom is much the lighter.", "search": "The learned potential PET-MAD relaxed 112 starts, which were made by docking it at random sites. It then tried 96 changes to the lowest. Another learned potential relaxed 144 more starts. DFT relaxed 5 of the proposed structures.", "known_errors": ["Against 9 binding energies of H, O and small molecules on Ru, Rh and Ir, derived from measurements, the mean absolute error was 0.33 eV (29% of the mean size) in rev-vdW-DF2, 0.49 (43%) in r²SCAN+rVV10, 0.33 (29%) in optB88-vdW and 0.29 (25%) in RPBE. In rev-vdW-DF2, all of them were too strong. RPBE's error is mostly that of NH₃ and two alkanes, which it binds too weakly or not at all. In rev-vdW-DF2, 7 differences between them of over 0.2 eV (0.61 on average) were 25% off, and 100% had the right sign. So rev-vdW-DF2 missed our pass mark (0.2 eV and 25%, with differences under 50% off and 85% right in sign). Trends between faces are barely tested. No measured case had a halogen, a precursor or a large ligand, or was on Mo or a compound.", "No measured case had B, Si, P, a bare cluster or a C–C scission, and the error in an energy of formation grows with each atom.", "A random 75 early fragments were searched again, about three times as hard and from another seed. In rev-vdW-DF2 that found a state over 0.1 eV lower (3% of a mean formation energy) in 6 of them, by at most 0.8 eV. The larger ones among them had had about 50 to 65 starts on PET-MAD, where later ones have 112."], "first_starts_that_became_something_else_on_PET-MAD": {"cyclo[CCCCCCC]*": 5, "cyclo[C(C)C(C)CCC]*": 1, "[C]1[C][C][C]2[C][C]2[C]1*": 1}, "formation_energy_eV": {"reaction": "7 CH4(g) → tailed-C7* + 14 H2(g)", "rev-vdW-DF2": 13.04, "r²SCAN+rVV10": 14.13, "optB88-vdW": 13.33, "RPBE": 15.42, "range": "2.38 eV, 17% of their mean size (1.09 eV without RPBE)", "signs": "agree"}, "formation_energy_per_atom_eV": {"rev-vdW-DF2": 1.86, "r²SCAN+rVV10": 2.02, "optB88-vdW": 1.9, "RPBE": 2.2}, "in_rev-vdW-DF2": {"bonded": "C to 3 Rh; C to 2 Rh (×6)", "bonds_to_the_slab_Å": {"C1–Rh(s)": [1.91, 2.06, 2.16], "C2–Rh(s)": [2.43, 2.47], "C3–Rh(s)": [2.09, 2.2], "C4–Rh(s)": [2.07, 2.15], "C5–Rh(s)": [2.0, 2.23], "C6–Rh(s)": [2.0, 2.33], "C7–Rh(s)": [1.99, 2.37]}, "own_bonds_Å": {"C1–C2": 1.5, "C2–C3": 1.52, "C3–C4": 1.45, "C4–C5": 1.46, "C5–C6": 1.44, "C2–C7": 1.46, "C6–C7": 1.4}, "bader_charge_e": -1.15, "bader_charges_e": {"C1": -0.33, "C2": -0.01, "C3": -0.19, "C4": -0.18, "C5": -0.15, "C6": -0.14, "C7": -0.15}, "work_function_eV": {"clean": 5.43, "with_it": 5.39}, "d_band_centre_of_the_bonded_atoms_when_clean_eV": -1.77, "largest_move_of_a_slab_atom_Å": 0.26, "wavenumbers_cm-1": "188 200 266 345 370 411 430 455 471 549 572 601 649 740 828 905 947 991 1033 1105 1251", "poses_and_their_eV_above_it_on_the_structures_mesh": [["C to 3 Rh; C to 2 Rh (×6)", 0.0], ["C to 3 Rh; C to 2 Rh (×6)", 0.02], ["C to 3 Rh; C to 2 Rh (×6)", 0.07], ["C to 3 Rh; C to 1 Rh (×4); C to 2 Rh (×2)", 0.23]], "structure_Å": "C1 0.00 0.00 1.33; C2 0.02 -1.40 1.87; C3 -0.92 -2.57 1.66; C4 -0.37 -3.92 1.64; C5 1.07 -4.16 1.63; C6 1.96 -3.03 1.66; C7 1.43 -1.74 1.74; Rh(s) -1.14 -0.57 -0.10; Rh(s) 1.79 -0.51 0.22; Rh(s) 0.30 1.72 0.24; Rh(s) 0.41 -2.88 -0.07; Rh(s) -2.38 -2.84 0.19; Rh(s) -1.05 -5.21 0.17; Rh(s) 1.74 -5.30 0.13; Rh(s) 3.20 -2.96 0.09"}, "run_times": ["a search for a fragment's poses with the learned potential PET-MAD (71 atoms): 433 s on 16 vCPUs (AMD EPYC).", "relaxations with a learned potential, and not DFT (71 atoms): 15 s on one shared H100.", "rev-vdW-DF2 relaxation of a slab, 6 runs (64 to 71 atoms): 27 to 150 s each on 16 vCPUs (AMD EPYC, Intel Xeon).", "rev-vdW-DF2 single point on a slab, with a search for lower electronic states, 3 runs (64 to 71 atoms): 21 to 783 s each on 16 vCPUs (AMD EPYC, Intel Xeon).", "r²SCAN+rVV10 single point on a slab, with a search for lower electronic states, 2 runs (64 to 71 atoms): 103 to 158 s each on 16 vCPUs (AMD EPYC).", "optB88-vdW single point on a slab, with a search for lower electronic states, 2 runs (64 to 71 atoms): 43 to 87 s each on 16 vCPUs (AMD EPYC, Intel Xeon).", "RPBE single point on a slab, with a search for lower electronic states, 2 runs (64 to 71 atoms): 26 to 118 s each on 16 vCPUs (AMD EPYC, Intel Xeon).", "rev-vdW-DF2 force constants of an adsorbate by finite differences in the DFT code, 2 runs (71 atoms): 247 to 448 s each on 16 vCPUs (AMD EPYC)."]}